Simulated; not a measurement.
{"material": "amorphous Si₈₀B₂₀ oxynitride with 72% N", "family": "silicate glasses and oxynitrides", "design": {"base": "Si", "second": "B", "second_percent": 20, "third": null, "third_percent": 0, "fourth": null, "fourth_percent": 0, "nitrogen": 72}, "nominal_atomic_percent": {"B": 8.34, "N": 41.96, "O": 16.32, "Si": 33.37}, "method": "The learned potential PET-MAD-S 1.6 cooled 6 melts of about 102 atoms (starting temperature 4000 to 4300 K) at 110 to 120 K/ps, with its pressure corrected to DFT's, to 45% of their starting temperature, and then to 300 K in a few ps. r²SCAN+rVV10 then relaxed each glass's atoms and volume at 0 K. Springs kept the hot anions from pairing. So fast a quench leaves more disorder than a real glass has, and the composition may really crystallise or unmix. VASP then calculated the cells in r²SCAN+rVV10 at one k-point, without spin. A cell counts as relaxed if no force is over 0.15 eV/Å. A learned potential proposes how the ions follow a strain or a field, and directions in which it slides are pinned. That can leave one cell's modulus a fifth too high. The moduli are Voigt's averages, an upper bound. Neighbours are counted within 1.32 times the cation's usual distance to its three nearest anions, and their means are over the cations. The mean bond length averages each kind of bond's median. The formation energy is from the elements' crystals and molecules, whose runs had their own cutoff and k-meshes, with no correction. The electrons' responses are plain r²SCAN's. The spectrum is of independent electrons on a finer mesh, with the empty bands raised by HSE06's shift. Tauc's line is fitted where α is 30,000 to 200,000 per cm, and no gap is given where it ends well below the cells' lowest transitions. The index is at 633 nm, from ε∞ in a finite field, with that spectrum's dispersion.", "check_against_measurements": {"summary": "Against measurements on dense films and bulk glasses of oxides and oxynitrides, this method's mean error, and its root-mean-square error in a change, were: density 1% low and 5% (45 cases); Young's modulus 18% low and 21% (29 cases); index 1% high and 3% (34 cases); dielectric constant κ 3% low and 37% (76 cases); Tauc gap 13% low and 23% (31 cases, and 1 with no value). Over amorphous materials of all sorts, they were 1% high and 2% for 50 bond lengths, and 1% high and 13% for 53 coordination numbers. No formation energy or thermal conductivity was compared.", "properties": {"density": {"bar": "met", "least_change_taken_as_resolved": "12%"}, "Young's modulus": {"bar": "missed, with an error in a change of 21% (23% among films), against a bar of 11% and 64% for predicting no change", "least_change_taken_as_resolved": "26%"}, "refractive index": {"bar": "missed, with an error in a change of 4.1% among films, against a bar of 3.5% and 19% for predicting no change", "least_change_taken_as_resolved": "7%"}, "dielectric constant κ": {"bar": "missed, with an error in a change of 37% (45% among films), against a bar of 15% and 90% for predicting no change", "least_change_taken_as_resolved": "57%"}, "Tauc gap": {"bar": "missed, with an error in a change of 23%, against a bar of 9% and 39% for predicting no change", "least_change_taken_as_resolved": "26%"}, "mean bond length": {"bar": "missed, with an error in a change of 2.7% among films, against a bar of 2% and 22% for predicting no change", "least_change_taken_as_resolved": "4%"}, "mean coordination number": {"bar": "missed, with an error in a change of 13% (15% among films), against a bar of 10% and 69% for predicting no change", "least_change_taken_as_resolved": "17%"}}}, "density_g_per_cm3": {"mean": 2.783, "standard_error": 0.03, "cells": 6}, "youngs_modulus_gpa": {"mean": 192.481, "standard_error": 6.767, "cells": 6}, "refractive_index": {"mean": 1.883, "standard_error": 0.014, "cells": 4}, "static_dielectric_constant": {"mean": 6.903, "standard_error": 0.237, "cells": 4}, "tauc_gap_ev": {"mean": 4.487, "standard_error": 0.228, "cells": 4}, "mean_coordination": {"mean": 3.807, "standard_error": 0.012, "cells": 6}, "mean_bond_length_angstrom": {"mean": 1.671, "standard_error": 0.001, "cells": 6}, "formation_energy_ev_per_atom": {"mean": -1.474, "standard_error": 0.011, "cells": 6}, "reuss_lower_bound_on_youngs_modulus_gpa": 180.723, "neighbours": {"B": {"N": {"number": 2.686, "median_distance_angstrom": 1.461}, "O": {"number": 0.333, "median_distance_angstrom": 1.38}}, "N": {"B": {"number": 0.537, "median_distance_angstrom": 1.461}, "Si": {"number": 2.439, "median_distance_angstrom": 1.736}}, "O": {"B": {"number": 0.17, "median_distance_angstrom": 1.38}, "Si": {"number": 1.91, "median_distance_angstrom": 1.639}}, "Si": {"N": {"number": 3.064, "median_distance_angstrom": 1.736}, "O": {"number": 0.941, "median_distance_angstrom": 1.639}}}, "spectrum": {"note": "Near and below the gap it includes the defect states that so fast a quench leaves.", "photon_energy_ev": [3.5, 4.0, 4.5, 5.0, 5.5, 6.0, 6.5, 7.0, 7.5], "epsilon_2": [0.0, 0.012, 0.046, 0.159, 0.29, 0.658, 0.982, 1.344, 1.769]}, "notes_on_the_results": {"remarks": ["HSE06's highest filled and lowest empty levels at Γ, which may be a defect's, lie 4.92, 4.29, 3.87, 4.00 eV apart in the cells. It puts the six levels on each side of the gap 0.93 eV further apart, on average, than r²SCAN does.", "Tauc's line is fitted to the cells' mean r²SCAN spectrum of independent electrons, raised by that much, where α is 30,000 to 200,000 cm⁻¹. α first reaches 10,000 cm⁻¹ at 4.95 eV and 100,000 cm⁻¹ at 6.10 eV.", "The cells' own indices are 1.848, 1.907, 1.873, 1.904, and those cells' mean density is 2.788 g/cm³."]}, "run_times": ["melt and quench on the learned potential PET-MAD-S 1.6 (with VASP's single points, to correct its pressure), 6 runs (98 to 103 atoms): 6,531 to 7,453 s each on 4 vCPUs (AMD EPYC).", "r²SCAN+rVV10 relaxation in VASP, 6 runs (98 to 103 atoms): 173 to 989 s each on 16 vCPUs (AMD EPYC, Intel Xeon).", "r²SCAN response to a field in VASP, 4 runs (98 to 103 atoms): 628 to 1,285 s each on 16 vCPUs (AMD EPYC).", "r²SCAN+rVV10 force constants in VASP, 4 runs (98 to 103 atoms): 352 to 701 s each on 16 vCPUs (AMD EPYC, Intel Xeon).", "r²SCAN+rVV10 elastic constants in VASP, 6 runs (98 to 103 atoms): 517 to 2,594 s each on 16 vCPUs (AMD EPYC, Intel Xeon).", "HSE06 levels in VASP, 4 runs (98 to 103 atoms): 84 to 173 s each on 16 vCPUs (AMD EPYC, Intel Xeon).", "r²SCAN optical spectrum in VASP, 4 runs (98 to 103 atoms): 356 to 730 s each on 16 vCPUs (AMD EPYC, Intel Xeon)."]}